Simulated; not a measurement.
{"formula": "NiSb2F8", "space_group": "C2/c", "property": "altermagnetism and spin splitting", "method": {"name": "r²SCAN+U (U = 2.4 eV on Ni)", "program": "dft", "known_error": "Its classing of a given order agreed with a second analysis for all 137 antiferromagnets in our tests, so it is as sure as the calculated order and structure."}, "notes": ["The values leave out spin–orbit coupling.", "The remaining notes are on the crystal's structure and ground state.", "In our tests on five chlorides and bromides, the gap in r²SCAN with a U was up to 1.5 eV too narrow. We have tested no fluoride, whose gap may be several eV too narrow.", "r²SCAN+U can choose the wrong magnetic order, or give one to a crystal that really has none."], "structure": {"cell": {"a": 11.448, "b": 8.098, "c": 9.569, "beta": 121.41}, "sites": [["Ni", "4e", 0, 0.1654, 0.25], ["Sb", "8f", 0.2243, 0.0486, 0.6448], ["F", "8f", 0.0856, 0.145, 0.1165], ["F", "8f", 0.1306, 0.3371, 0.3963], ["F", "8f", 0.1418, 0.0029, 0.9082], ["F", "8f", 0.1519, 0.3688, 0.7866]], "relaxed_in": "r²SCAN+U (U = 2.4 eV on Ni)", "starting_structure": "a calculated one from the Alexandria database"}, "values": {"is_altermagnet": false, "largest_spin_moment_within_a_sphere_μB": 1.75}, "ground_state": {"method": "r²SCAN+U", "program": "dft", "energy_above_hull_meV_per_atom": 62, "magnetic_order": "antiferromagnetic"}, "notes_on_the_results": {"notes": ["In the calculated order, spins are opposed in all of the Ni–Ni pairs at 5.38 Å and in all at 5.48 Å. The real crystal's pattern can be another.", "It isn't an altermagnet, since an inversion takes one spin's atoms to the other's, which makes the two spins' bands the same at every k-point. None of the orders that were searched is one."]}}